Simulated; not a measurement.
{"formula": "Sc2Ru5GaB2", "space_group": "P4/mbm", "property": "Bader charges", "method": {"name": "r²SCAN, with Bader's analysis of the density", "program": "our DFT code", "known_error": "In our tests on over 100 crystals, our DFT code's and VASP's mean charges of an element differed by 0.01 e in the median, and by about 0.3 e at most, in perchlorates, where our DFT code's match a calculation with all the electrons."}, "notes": ["Sites are numbered by element in the order of the structure's list, and are given only where an element's atoms differ by 0.05 e or more.", "A Bader charge is not an oxidation state: in a salt it's usually smaller, and in an alloy it also counts how the atoms share the space.", "Our own script averages the atoms' charges, and gives any maximum of the density on a bond between two like atoms of a non-metal or metalloid to those atoms.", "Electrons between the atoms, as in an electride, count as an atom's unless the density has a maximum there."], "structure": {"cell": {"a": 9.299, "c": 3.023}, "sites": [["Sc", "4g", 0.1743, 0.6743, 0], ["Ru", "2c", 0, 0.5, 0.5], ["Ru", "8j", 0.0709, 0.2149, 0.5], ["Ga", "2a", 0, 0, 0], ["B", "4g", 0.3745, 0.8745, 0]], "relaxed_in": "r²SCAN", "starting_structure": "a calculated one from the Alexandria database"}, "values": {"mean_charges_e": {"Sc": 1.59, "Ru": -0.55, "Ga": 0.22, "B": -0.33}, "charges_of_unlike_sites_e": {"Ru1": -0.45, "Ru2": -0.57}, "mean_basin_volumes_Å3": {"Sc": 9.7, "Ru": 16.7, "Ga": 12.3, "B": 7.8}}, "ground_state": {"method": "r²SCAN", "program": "our DFT code", "energy_above_hull_meV_per_atom": 0, "magnetic_order": "none"}, "run_times": {"this_property": ["Our DFT code, r²SCAN single point with Bader charges (20 atoms, 352 k-points): 26 s on 16 vCPUs (AMD EPYC)."]}}